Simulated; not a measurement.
{"material": "amorphous Ti₀.₇Hf₀.₃O₂ on GaN", "family": "amorphous insulators on GaN and silicon carbide", "design": {"channel": "GaN", "host": "Ti", "guest": "Hf", "share": 0.3, "nitrogen": 0}, "what": "one periodic stack of amorphous Ti₀.₇Hf₀.₃O₂ and GaN(0001), with two interfaces", "formula": "Ga120Hf11Ti25H18N120O81", "method": "Quenched from the melt with the learned potential PET-MAD, and partly relaxed in r²SCAN with the channel's inner planes held. The barriers use this stack's line-up, HSE06 edges for the channel, and dielectric-dependent PBE0 edges for the vibrating glass. The channel is two mirrored halves, whose backs are capped with hydrogen and face each other across a gap.", "check_against_measurements": {"summary": "Barriers for holes were compared with 18 photoemission values from three groups, mostly of simple oxides on GaN. A change of insulator within one group's values was 0.63 eV off, against 1.03 eV for predicting no change, but among the metal oxides alone it was hardly better than predicting no change. Barriers for electrons failed the same check (1.6 eV off, no better than no change), and oxynitrides, the interface's own dipole and the other properties are unchecked.", "properties": {"barrier for holes": {"bar": "missed, with an error in a change of 0.63 eV, where 0.5 was allowed and predicting no change gives 1.03", "least_change_taken_as_resolved": "0.65 eV"}}, "failed": {"barrier for electrons": "an error in a change of 1.63 eV, against a bar of 0.50 and 1.60 for predicting no change"}}, "known_limit": "Against 12 measured cases on GaN and SiC, ten of this method's conduction edges were within about 0.8 eV, as often high as low. MgO's was about 3 eV too low, and that of an oxide of Al and Ti 1.5 eV too high. So a change in the barrier for electrons between insulators was no better than predicting none.", "caveats": ["By our own rule, a cell is partly crystallised if its cations' strongest Bragg peak is over half a perfect crystal's. Glassy ones have 0.15 to 0.4 of it, and some lie between.", "The hybrid's gaps of these glasses can miss those of real films by about 2 eV either way. Silica's is 9.9 eV against a measured 8.9 (Afanas'ev and Stesmans, 2000), and MgO's barriers on GaN are 2.3 eV for holes and 0.1 for electrons, against a measured 1.2 and 2.8 (Supardan and colleagues, 2019)."], "against_photoemission": "This very pair wasn't compared. In the check's TiO₂ on GaN, the insulator's conduction edge over the channel's valence edge is 0.53 eV above one group's measured value, and the barrier for holes is 0.34 eV above one group's measured value. This design may miss by another amount.", "quench_ps": 13.8, "partly_crystallised": false, "strongest_bragg_peak_of_the_cations": 0.205, "barriers_ev": {"electrons": 0.584, "holes": 1.178}, "r2scan_gap_at_one_k_point_ev": 2.187, "largest_force_left_ev_angstrom": 0.064, "structure_from_learned_potential": {"lattice_angstrom": [[9.567, 5.524, 0.0], [-9.567, 5.524, 0.0], [0.0, 0.0, 45.907]], "sites_fractional": [["Ga", 0.9958, 0.4979, 0.6115], ["Ga", 0.1632, 0.8296, 0.6132], ["Ga", 0.9964, 0.0013, 0.6114], ["Ga", 0.1651, 0.3329, 0.6102], ["Ga", 0.3298, 0.6657, 0.612], ["Ga", 0.3254, 0.1625, 0.6099], ["Ga", 0.4997, 0.4988, 0.6117], ["Ga", 0.6631, 0.8313, 0.6083], ["Ga", 0.4956, 0.9997, 0.6098], ["Ga", 0.6627, 0.3341, 0.6094], ["Ga", 0.8333, 0.665, 0.6083], ["Ga", 0.8267, 0.1614, 0.6114], ["N", 0.1638, 0.6642, 0.5976], ["N", 0.3266, 0.9964, 0.597], ["N", 0.1604, 0.1659, 0.5962], ["N", 0.3331, 0.5015, 0.5977], ["N", 0.4944, 0.831, 0.5969], ["N", 0.4915, 0.3303, 0.5966], ["N", 0.6652, 0.6637, 0.5965], ["N", 0.8303, 0.998, 0.596], ["N", 0.6628, 0.1657, 0.5973], ["N", 0.8329, 0.4974, 0.5957], ["N", 0.0022, 0.8374, 0.5977], ["N", 0.9949, 0.3301, 0.5981], ["Ga", 0.1664, 0.6666, 0.5551], ["Ga", 0.3318, 0.9991, 0.5547], ["Ga", 0.1656, 0.1664, 0.5543], ["Ga", 0.3337, 0.5006, 0.555], ["Ga", 0.4986, 0.8327, 0.5544], ["Ga", 0.4985, 0.3331, 0.5544], ["Ga", 0.6662, 0.6657, 0.5541], ["Ga", 0.8338, 0.0003, 0.5542], ["Ga", 0.6665, 0.1665, 0.5546], ["Ga", 0.8339, 0.4994, 0.5539], ["Ga", 0.0016, 0.835, 0.5549], ["Ga", 0.9991, 0.3329, 0.5551], ["N", 0.0, 0.5, 0.5407], ["N", 0.1667, 0.8333, 0.5407], ["N", 0.0, 0.0, 0.5407], ["N", 0.1667, 0.3333, 0.5407], ["N", 0.3333, 0.6667, 0.5407], ["N", 0.3333, 0.1667, 0.5407], ["N", 0.5, 0.5, 0.5407], ["N", 0.6667, 0.8333, 0.5407], ["N", 0.5, 0.0, 0.5407], ["N", 0.6667, 0.3333, 0.5407], ["N", 0.8333, 0.6667, 0.5407], ["N", 0.8333, 0.1667, 0.5407], ["Ga", 0.0, 0.5, 0.498], ["Ga", 0.1667, 0.8333, 0.498], ["Ga", 0.0, 0.0, 0.498], ["Ga", 0.1667, 0.3333, 0.498], ["Ga", 0.3333, 0.6667, 0.498], ["Ga", 0.3333, 0.1667, 0.498], ["Ga", 0.5, 0.5, 0.498], ["Ga", 0.6667, 0.8333, 0.498], ["Ga", 0.5, 0.0, 0.498], ["Ga", 0.6667, 0.3333, 0.498], ["Ga", 0.8333, 0.6667, 0.498], ["Ga", 0.8333, 0.1667, 0.498], ["N", 0.1667, 0.6667, 0.4841], ["N", 0.3333, 1.0, 0.4841], ["N", 0.1667, 0.1667, 0.4841], ["N", 0.3333, 0.5, 0.4841], ["N", 0.5, 0.8333, 0.4841], ["N", 0.5, 0.3333, 0.4841], ["N", 0.6667, 0.6667, 0.4841], ["N", 0.8333, 1.0, 0.4841], ["N", 0.6667, 0.1667, 0.4841], ["N", 0.8333, 0.5, 0.4841], ["N", 0.0, 0.8333, 0.4841], ["N", 1.0, 0.3333, 0.4841], ["Ga", 0.1667, 0.6667, 0.4415], ["Ga", 0.3333, 1.0, 0.4415], ["Ga", 0.1667, 0.1667, 0.4415], ["Ga", 0.3333, 0.5, 0.4415], ["Ga", 0.5, 0.8333, 0.4415], ["Ga", 0.5, 0.3333, 0.4415], ["Ga", 0.6667, 0.6667, 0.4415], ["Ga", 0.8333, 1.0, 0.4415], ["Ga", 0.6667, 0.1667, 0.4415], ["Ga", 0.8333, 0.5, 0.4415], ["Ga", 0.0, 0.8333, 0.4415], ["Ga", 1.0, 0.3333, 0.4415], ["N", 0.0, 0.5, 0.4275], ["N", 0.1667, 0.8333, 0.4275], ["N", 0.0, 0.0, 0.4275], ["N", 0.1667, 0.3333, 0.4275], ["N", 0.3333, 0.6667, 0.4275], ["N", 0.3333, 0.1667, 0.4275], ["N", 0.5, 0.5, 0.4275], ["N", 0.6667, 0.8333, 0.4275], ["N", 0.5, 0.0, 0.4275], ["N", 0.6667, 0.3333, 0.4275], ["N", 0.8333, 0.6667, 0.4275], ["N", 0.8333, 0.1667, 0.4275], ["Ga", 0.0, 0.5, 0.3849], ["Ga", 0.1667, 0.8333, 0.3849], ["Ga", 0.0, 0.0, 0.3849], ["Ga", 0.1667, 0.3333, 0.3849], ["Ga", 0.3333, 0.6667, 0.3849], ["Ga", 0.3333, 0.1667, 0.3849], ["Ga", 0.5, 0.5, 0.3849], ["Ga", 0.6667, 0.8333, 0.3849], ["Ga", 0.5, 0.0, 0.3849], ["Ga", 0.6667, 0.3333, 0.3849], ["Ga", 0.8333, 0.6667, 0.3849], ["Ga", 0.8333, 0.1667, 0.3849], ["N", 0.1667, 0.6667, 0.3709], ["N", 0.3333, 1.0, 0.3709], ["N", 0.1667, 0.1667, 0.3709], ["N", 0.3333, 0.5, 0.3709], ["N", 0.5, 0.8333, 0.3709], ["N", 0.5, 0.3333, 0.3709], ["N", 0.6667, 0.6667, 0.3709], ["N", 0.8333, 1.0, 0.3709], ["N", 0.6667, 0.1667, 0.3709], ["N", 0.8333, 0.5, 0.3709], ["N", 0.0, 0.8333, 0.3709], ["N", 1.0, 0.3333, 0.3709], ["H", 0.3333, 1.0, 0.3487], ["H", 0.1667, 0.1667, 0.3487], ["H", 0.3333, 0.5, 0.3487], ["H", 0.5, 0.8333, 0.3487], ["H", 0.6667, 0.6667, 0.3487], ["H", 0.6667, 0.1667, 0.3487], ["H", 0.8333, 0.5, 0.3487], ["H", 0.0, 0.8333, 0.3487], ["H", 1.0, 0.3333, 0.3487], ["Ga", 0.0037, 0.5031, 0.0033], ["Ga", 0.1619, 0.8316, 0.0007], ["Ga", 0.9969, 0.0007, 0.001], ["Ga", 0.1651, 0.333, 1.0], ["Ga", 0.333, 0.6678, 0.9969], ["Ga", 0.3287, 0.1651, 0.998], ["Ga", 0.4997, 0.4959, 0.9975], ["Ga", 0.6647, 0.8354, 0.0012], ["Ga", 0.4999, 0.002, 0.0014], ["Ga", 0.6698, 0.3359, 0.9989], ["Ga", 0.8337, 0.6712, 0.0007], ["Ga", 0.8342, 0.1707, 0.0004], ["N", 0.1714, 0.6699, 0.0144], ["N", 0.3308, 0.9993, 0.0129], ["N", 0.1654, 0.1664, 0.0147], ["N", 0.3346, 0.5016, 0.0119], ["N", 0.4968, 0.8324, 0.0138], ["N", 0.4987, 0.3287, 0.013], ["N", 0.6629, 0.6666, 0.0137], ["N", 0.8311, 0.0028, 0.0146], ["N", 0.6671, 0.1701, 0.0144], ["N", 0.8347, 0.5046, 0.0143], ["N", 0.9977, 0.8356, 0.0151], ["N", 0.9999, 0.3325, 0.0152], ["Ga", 0.1686, 0.6677, 0.0566], ["Ga", 0.3329, 0.0005, 0.056], ["Ga", 0.167, 0.1667, 0.0564], ["Ga", 0.334, 0.5007, 0.0552], ["Ga", 0.499, 0.8325, 0.0563], ["Ga", 0.4996, 0.3324, 0.0556], ["Ga", 0.6657, 0.6661, 0.0562], ["Ga", 0.8334, 0.0007, 0.0568], ["Ga", 0.6672, 0.1678, 0.0566], ["Ga", 0.8329, 0.5004, 0.0566], ["Ga", 0.9996, 0.8337, 0.0569], ["Ga", 0.0002, 0.3323, 0.057], ["N", 0.0, 0.5, 0.0705], ["N", 0.1667, 0.8333, 0.0705], ["N", 0.0, 0.0, 0.0705], ["N", 0.1667, 0.3333, 0.0705], ["N", 0.3333, 0.6667, 0.0705], ["N", 0.3333, 0.1667, 0.0705], ["N", 0.5, 0.5, 0.0705], ["N", 0.6667, 0.8333, 0.0705], ["N", 0.5, 0.0, 0.0705], ["N", 0.6667, 0.3333, 0.0705], ["N", 0.8333, 0.6667, 0.0705], ["N", 0.8333, 0.1667, 0.0705], ["Ga", 0.0, 0.5, 0.1131], ["Ga", 0.1667, 0.8333, 0.1131], ["Ga", 0.0, 0.0, 0.1131], ["Ga", 0.1667, 0.3333, 0.1131], ["Ga", 0.3333, 0.6667, 0.1131], ["Ga", 0.3333, 0.1667, 0.1131], ["Ga", 0.5, 0.5, 0.1131], ["Ga", 0.6667, 0.8333, 0.1131], ["Ga", 0.5, 0.0, 0.1131], ["Ga", 0.6667, 0.3333, 0.1131], ["Ga", 0.8333, 0.6667, 0.1131], ["Ga", 0.8333, 0.1667, 0.1131], ["N", 0.1667, 0.6667, 0.1271], ["N", 0.3333, 1.0, 0.1271], ["N", 0.1667, 0.1667, 0.1271], ["N", 0.3333, 0.5, 0.1271], ["N", 0.5, 0.8333, 0.1271], ["N", 0.5, 0.3333, 0.1271], ["N", 0.6667, 0.6667, 0.1271], ["N", 0.8333, 1.0, 0.1271], ["N", 0.6667, 0.1667, 0.1271], ["N", 0.8333, 0.5, 0.1271], ["N", 0.0, 0.8333, 0.1271], ["N", 1.0, 0.3333, 0.1271], ["Ga", 0.1667, 0.6667, 0.1697], ["Ga", 0.3333, 1.0, 0.1697], ["Ga", 0.1667, 0.1667, 0.1697], ["Ga", 0.3333, 0.5, 0.1697], ["Ga", 0.5, 0.8333, 0.1697], ["Ga", 0.5, 0.3333, 0.1697], ["Ga", 0.6667, 0.6667, 0.1697], ["Ga", 0.8333, 1.0, 0.1697], ["Ga", 0.6667, 0.1667, 0.1697], ["Ga", 0.8333, 0.5, 0.1697], ["Ga", 0.0, 0.8333, 0.1697], ["Ga", 1.0, 0.3333, 0.1697], ["N", 0.0, 0.5, 0.1837], ["N", 0.1667, 0.8333, 0.1837], ["N", 0.0, 0.0, 0.1837], ["N", 0.1667, 0.3333, 0.1837], ["N", 0.3333, 0.6667, 0.1837], ["N", 0.3333, 0.1667, 0.1837], ["N", 0.5, 0.5, 0.1837], ["N", 0.6667, 0.8333, 0.1837], ["N", 0.5, 0.0, 0.1837], ["N", 0.6667, 0.3333, 0.1837], ["N", 0.8333, 0.6667, 0.1837], ["N", 0.8333, 0.1667, 0.1837], ["Ga", 0.0, 0.5, 0.2263], ["Ga", 0.1667, 0.8333, 0.2263], ["Ga", 0.0, 0.0, 0.2263], ["Ga", 0.1667, 0.3333, 0.2263], ["Ga", 0.3333, 0.6667, 0.2263], ["Ga", 0.3333, 0.1667, 0.2263], ["Ga", 0.5, 0.5, 0.2263], ["Ga", 0.6667, 0.8333, 0.2263], ["Ga", 0.5, 0.0, 0.2263], ["Ga", 0.6667, 0.3333, 0.2263], ["Ga", 0.8333, 0.6667, 0.2263], ["Ga", 0.8333, 0.1667, 0.2263], ["N", 0.1667, 0.6667, 0.2402], ["N", 0.3333, 1.0, 0.2402], ["N", 0.1667, 0.1667, 0.2402], ["N", 0.3333, 0.5, 0.2402], ["N", 0.5, 0.8333, 0.2402], ["N", 0.5, 0.3333, 0.2402], ["N", 0.6667, 0.6667, 0.2402], ["N", 0.8333, 1.0, 0.2402], ["N", 0.6667, 0.1667, 0.2402], ["N", 0.8333, 0.5, 0.2402], ["N", 0.0, 0.8333, 0.2402], ["N", 1.0, 0.3333, 0.2402], ["H", 0.3333, 1.0, 0.2625], ["H", 0.1667, 0.1667, 0.2625], ["H", 0.3333, 0.5, 0.2625], ["H", 0.5, 0.8333, 0.2625], ["H", 0.6667, 0.6667, 0.2625], ["H", 0.6667, 0.1667, 0.2625], ["H", 0.8333, 0.5, 0.2625], ["H", 0.0, 0.8333, 0.2625], ["H", 1.0, 0.3333, 0.2625], ["Ti", 0.6689, 0.2708, 0.8748], ["Ti", 0.2344, 0.1604, 0.775], ["O", 0.6835, 0.8714, 0.9607], ["Ti", 0.8133, 0.9857, 0.669], ["O", 0.3528, 0.309, 0.6943], ["O", 0.0926, 0.3712, 0.8561], ["O", 0.3003, 0.9478, 0.7054], ["O", 0.1998, 0.7602, 0.9118], ["O", 0.6016, 0.0305, 0.8491], ["O", 0.6307, 0.241, 0.7855], ["O", 0.9835, 0.7767, 0.6984], ["O", 0.0536, 0.7474, 0.7533], ["O", 0.8189, 0.056, 0.7095], ["O", 0.3288, 0.6629, 0.6544], ["O", 0.77, 0.1217, 0.8037], ["O", 0.6355, 0.4886, 0.8009], ["Hf", 0.6783, 0.5027, 0.9339], ["O", 0.5706, 0.046, 0.7366], ["O", 0.9302, 0.2404, 0.7548], ["O", 0.3063, 0.079, 0.7505], ["Hf", 0.5067, 0.0842, 0.8169], ["O", 0.3484, 0.6327, 0.8882], ["O", 0.4118, 0.5258, 0.7712], ["Ti", 0.7991, 0.8178, 0.936], ["Ti", 0.0391, 0.7378, 0.9281], ["O", 0.5571, 0.7943, 0.7521], ["O", 0.541, 0.212, 0.695], ["O", 0.0492, 0.9441, 0.8563], ["O", 0.4893, 0.8405, 0.6954], ["O", 0.0963, 0.1452, 0.9025], ["Ti", 0.4707, 0.4775, 0.8081], ["O", 0.6063, 0.8082, 0.8597], ["Ti", 0.785, 0.6988, 0.7164], ["O", 0.9789, 0.0203, 0.6522], ["O", 0.1104, 0.7004, 0.8534], ["Hf", 0.5167, 0.674, 0.6784], ["O", 0.4972, 0.8963, 0.7986], ["O", 0.5162, 0.3439, 0.7424], ["O", 0.0722, 0.9963, 0.7742], ["O", 0.199, 0.266, 0.7489], ["O", 0.7092, 0.8076, 0.6984], ["Hf", 0.1555, 0.486, 0.6786], ["O", 0.8529, 0.3574, 0.8581], ["O", 0.0263, 0.4837, 0.9643], ["O", 0.5313, 0.0129, 0.9617], ["O", 0.7802, 0.5339, 0.6965], ["Ti", 0.969, 0.9924, 0.8852], ["O", 0.9782, 0.3446, 0.9112], ["Hf", 0.6703, 0.9148, 0.8197], ["O", 0.0735, 0.5669, 0.7081], ["Ti", 0.8331, 0.2757, 0.7826], ["O", 0.9676, 0.8534, 0.9123], ["O", 0.6859, 0.6748, 0.9146], ["O", 0.8976, 0.5511, 0.923], ["O", 0.1092, 0.7948, 0.9627], ["Ti", 0.4178, 0.7092, 0.7815], ["O", 0.8753, 0.6655, 0.6465], ["O", 0.8191, 0.6864, 0.9604], ["Ti", 0.9375, 0.2647, 0.8763], ["Ti", 0.6652, 0.4155, 0.7673], ["Ti", 0.4235, 0.6371, 0.8526], ["O", 0.8188, 0.1823, 0.9591], ["O", 0.4554, 0.9811, 0.6492], ["Ti", 0.9986, 0.1711, 0.7271], ["O", 0.2991, 0.9805, 0.8197], ["O", 0.3319, 0.5459, 0.7039], ["O", 0.6605, 0.8297, 0.6483], ["O", 0.7949, 0.9586, 0.9106], ["O", 0.0117, 0.5048, 0.6525], ["O", 0.7107, 0.1518, 0.9], ["O", 0.0696, 0.3006, 0.7003], ["O", 0.5277, 0.8931, 0.9112], ["O", 0.9951, 0.7524, 0.8092], ["Ti", 0.1913, 0.1965, 0.6736], ["O", 0.5312, 0.6889, 0.8116], ["Ti", 0.4567, 0.1098, 0.7249], ["O", 0.1517, 0.3019, 0.9606], ["O", 0.797, 0.1172, 0.6506], ["Hf", 0.0814, 0.5229, 0.8362], ["Hf", 0.1122, 0.924, 0.7288], ["O", 0.719, 0.3659, 0.9594], ["Ti", 0.1239, 0.8532, 0.836], ["O", 0.899, 0.8657, 0.7374], ["Hf", 0.5771, 0.3994, 0.6811], ["Ti", 0.6232, 0.9224, 0.724], ["Ti", 0.6702, 0.0206, 0.9425], ["Hf", 0.8924, 0.7945, 0.7797], ["O", 0.273, 0.1392, 0.6488], ["O", 0.7518, 0.6203, 0.7538], ["O", 0.3478, 0.2861, 0.8014], ["Ti", 0.3469, 0.7353, 0.9197], ["O", 0.1755, 0.34, 0.6509], ["O", 0.2477, 0.648, 0.7649], ["O", 0.0954, 0.0774, 0.7065], ["O", 0.2838, 0.6174, 0.8254], ["O", 0.9898, 0.4479, 0.797], ["O", 0.982, 0.0018, 0.9606], ["Hf", 0.0503, 0.5716, 0.7522], ["Ti", 0.6668, 0.9716, 0.8824], ["O", 0.6364, 0.3742, 0.8988], ["O", 0.2829, 0.1415, 0.9589], ["Ti", 0.953, 0.6267, 0.6749], ["O", 0.546, 0.2318, 0.8459], ["O", 0.434, 0.4835, 0.8471], ["Ti", 0.1387, 0.1527, 0.9439], ["O", 0.5148, 0.5213, 0.6521], ["O", 0.3429, 0.6831, 0.9566], ["O", 0.8052, 0.8779, 0.801], ["O", 0.8331, 0.4272, 0.7552], ["O", 0.6531, 0.3654, 0.6471], ["Hf", 0.3844, 0.4339, 0.7318], ["O", 0.5267, 0.4736, 0.9594], ["Ti", 0.3389, 0.8601, 0.6731], ["O", 0.862, 0.0674, 0.8627], ["O", 0.5706, 0.5615, 0.7081], ["O", 0.1696, 0.7952, 0.6537], ["Ti", 0.8915, 0.3846, 0.9408]]}, "structure_after_r2scan": {"lattice_angstrom": [[9.567, 5.524, 0.0], [-9.567, 5.524, 0.0], [0.0, 0.0, 45.907]], "sites_fractional": [["Ga", 0.9977, 0.4978, 0.6117], ["Ga", 0.1648, 0.8292, 0.6128], ["Ga", 0.9977, 0.0011, 0.6116], ["Ga", 0.1668, 0.3327, 0.6106], ["Ga", 0.3313, 0.6654, 0.6116], ["Ga", 0.3282, 0.1635, 0.6104], ["Ga", 0.5017, 0.4992, 0.6119], ["Ga", 0.665, 0.8316, 0.6086], ["Ga", 0.4974, 0.9998, 0.6099], ["Ga", 0.6637, 0.3335, 0.6104], ["Ga", 0.8348, 0.6651, 0.6087], ["Ga", 0.8283, 0.1617, 0.6116], ["N", 0.1651, 0.6637, 0.5974], ["N", 0.3284, 0.997, 0.5972], ["N", 0.1627, 0.1659, 0.5967], ["N", 0.3348, 0.5012, 0.5978], ["N", 0.4964, 0.8313, 0.5969], ["N", 0.4943, 0.3311, 0.5969], ["N", 0.667, 0.6643, 0.5966], ["N", 0.8318, 0.9984, 0.5962], ["N", 0.6644, 0.1659, 0.5974], ["N", 0.8337, 0.4968, 0.5962], ["N", 0.0032, 0.8369, 0.5978], ["N", 0.997, 0.3302, 0.5983], ["Ga", 0.1665, 0.6665, 0.5549], ["Ga", 0.332, 0.9994, 0.5547], ["Ga", 0.1659, 0.1665, 0.5545], ["Ga", 0.3339, 0.5005, 0.555], ["Ga", 0.499, 0.8328, 0.5544], ["Ga", 0.499, 0.3332, 0.5546], ["Ga", 0.6665, 0.6659, 0.5543], ["Ga", 0.8339, 0.0003, 0.5543], ["Ga", 0.6667, 0.1668, 0.5547], ["Ga", 0.8338, 0.4992, 0.5543], ["Ga", 0.0015, 0.8348, 0.5549], ["Ga", 0.9994, 0.333, 0.5552], ["N", 0.0, 0.5, 0.5407], ["N", 0.1667, 0.8333, 0.5407], ["N", 0.0, 0.0, 0.5407], ["N", 0.1667, 0.3333, 0.5407], ["N", 0.3333, 0.6667, 0.5407], ["N", 0.3333, 0.1667, 0.5407], ["N", 0.5, 0.5, 0.5407], ["N", 0.6667, 0.8333, 0.5407], ["N", 0.5, 0.0, 0.5407], ["N", 0.6667, 0.3333, 0.5407], ["N", 0.8333, 0.6667, 0.5407], ["N", 0.8333, 0.1667, 0.5407], ["Ga", 0.0, 0.5, 0.498], ["Ga", 0.1667, 0.8333, 0.498], ["Ga", 0.0, 0.0, 0.498], ["Ga", 0.1667, 0.3333, 0.498], ["Ga", 0.3333, 0.6667, 0.498], ["Ga", 0.3333, 0.1667, 0.498], ["Ga", 0.5, 0.5, 0.498], ["Ga", 0.6667, 0.8333, 0.498], ["Ga", 0.5, 0.0, 0.498], ["Ga", 0.6667, 0.3333, 0.498], ["Ga", 0.8333, 0.6667, 0.498], ["Ga", 0.8333, 0.1667, 0.498], ["N", 0.1667, 0.6667, 0.4841], ["N", 0.3333, 1.0, 0.4841], ["N", 0.1667, 0.1667, 0.4841], ["N", 0.3333, 0.5, 0.4841], ["N", 0.5, 0.8333, 0.4841], ["N", 0.5, 0.3333, 0.4841], ["N", 0.6667, 0.6667, 0.4841], ["N", 0.8333, 1.0, 0.4841], ["N", 0.6667, 0.1667, 0.4841], ["N", 0.8333, 0.5, 0.4841], ["N", 0.0, 0.8333, 0.4841], ["N", 1.0, 0.3333, 0.4841], ["Ga", 0.1667, 0.6667, 0.4415], ["Ga", 0.3333, 1.0, 0.4415], ["Ga", 0.1667, 0.1667, 0.4415], ["Ga", 0.3333, 0.5, 0.4415], ["Ga", 0.5, 0.8333, 0.4415], ["Ga", 0.5, 0.3333, 0.4415], ["Ga", 0.6667, 0.6667, 0.4415], ["Ga", 0.8333, 1.0, 0.4415], ["Ga", 0.6667, 0.1667, 0.4415], ["Ga", 0.8333, 0.5, 0.4415], ["Ga", 0.0, 0.8333, 0.4415], ["Ga", 1.0, 0.3333, 0.4415], ["N", 0.0, 0.5, 0.4275], ["N", 0.1667, 0.8333, 0.4275], ["N", 0.0, 0.0, 0.4275], ["N", 0.1667, 0.3333, 0.4275], ["N", 0.3333, 0.6667, 0.4275], ["N", 0.3333, 0.1667, 0.4275], ["N", 0.5, 0.5, 0.4275], ["N", 0.6667, 0.8333, 0.4275], ["N", 0.5, 0.0, 0.4275], ["N", 0.6667, 0.3333, 0.4275], ["N", 0.8333, 0.6667, 0.4275], ["N", 0.8333, 0.1667, 0.4275], ["Ga", 0.0, 0.5, 0.3849], ["Ga", 0.1667, 0.8333, 0.3849], ["Ga", 0.0, 0.0, 0.3849], ["Ga", 0.1667, 0.3333, 0.3849], ["Ga", 0.3333, 0.6667, 0.3849], ["Ga", 0.3333, 0.1667, 0.3849], ["Ga", 0.5, 0.5, 0.3849], ["Ga", 0.6667, 0.8333, 0.3849], ["Ga", 0.5, 0.0, 0.3849], ["Ga", 0.6667, 0.3333, 0.3849], ["Ga", 0.8333, 0.6667, 0.3849], ["Ga", 0.8333, 0.1667, 0.3849], ["N", 0.1667, 0.6667, 0.3709], ["N", 0.3333, 1.0, 0.3709], ["N", 0.1667, 0.1667, 0.3709], ["N", 0.3333, 0.5, 0.3709], ["N", 0.5, 0.8333, 0.3709], ["N", 0.5, 0.3333, 0.3709], ["N", 0.6667, 0.6667, 0.3709], ["N", 0.8333, 1.0, 0.3709], ["N", 0.6667, 0.1667, 0.3709], ["N", 0.8333, 0.5, 0.3709], ["N", 0.0, 0.8333, 0.3709], ["N", 1.0, 0.3333, 0.3709], ["H", 0.3333, 1.0, 0.3487], ["H", 0.1667, 0.1667, 0.3487], ["H", 0.3333, 0.5, 0.3487], ["H", 0.5, 0.8333, 0.3487], ["H", 0.6667, 0.6667, 0.3487], ["H", 0.6667, 0.1667, 0.3487], ["H", 0.8333, 0.5, 0.3487], ["H", 0.0, 0.8333, 0.3487], ["H", 1.0, 0.3333, 0.3487], ["Ga", 0.0059, 0.5036, 0.0035], ["Ga", 0.1643, 0.8324, 0.0006], ["Ga", 0.0001, 0.002, 0.0012], ["Ga", 0.1673, 0.3337, 0.0001], ["Ga", 0.3366, 0.6693, 0.9967], ["Ga", 0.3325, 0.1661, 0.9988], ["Ga", 0.5025, 0.4971, 0.9978], ["Ga", 0.6677, 0.8346, 0.0022], ["Ga", 0.5029, 0.002, 0.0014], ["Ga", 0.6732, 0.3375, 0.9989], ["Ga", 0.8364, 0.6723, 0.0011], ["Ga", 0.8361, 0.1714, 0.0003], ["N", 0.1742, 0.6707, 0.0142], ["N", 0.3336, 0.9994, 0.013], ["N", 0.1683, 0.1676, 0.0148], ["N", 0.337, 0.5027, 0.0118], ["N", 0.4996, 0.8325, 0.0141], ["N", 0.5024, 0.3304, 0.013], ["N", 0.6657, 0.6665, 0.0141], ["N", 0.834, 0.0042, 0.0146], ["N", 0.6696, 0.1712, 0.0143], ["N", 0.8376, 0.5056, 0.0143], ["N", 0.001, 0.8367, 0.0151], ["N", 0.0017, 0.3327, 0.0152], ["Ga", 0.1691, 0.6679, 0.0565], ["Ga", 0.3332, 0.0004, 0.056], ["Ga", 0.1672, 0.1669, 0.0566], ["Ga", 0.3343, 0.5009, 0.0552], ["Ga", 0.4991, 0.8324, 0.0564], ["Ga", 0.5002, 0.3327, 0.0557], ["Ga", 0.6659, 0.6659, 0.0564], ["Ga", 0.8339, 0.0011, 0.0568], ["Ga", 0.6674, 0.1679, 0.0565], ["Ga", 0.8332, 0.5005, 0.0567], ["Ga", 0.0, 0.8338, 0.057], ["Ga", 0.0002, 0.3322, 0.0571], ["N", 0.0, 0.5, 0.0705], ["N", 0.1667, 0.8333, 0.0705], ["N", 0.0, 0.0, 0.0705], ["N", 0.1667, 0.3333, 0.0705], ["N", 0.3333, 0.6667, 0.0705], ["N", 0.3333, 0.1667, 0.0705], ["N", 0.5, 0.5, 0.0705], ["N", 0.6667, 0.8333, 0.0705], ["N", 0.5, 0.0, 0.0705], ["N", 0.6667, 0.3333, 0.0705], ["N", 0.8333, 0.6667, 0.0705], ["N", 0.8333, 0.1667, 0.0705], ["Ga", 0.0, 0.5, 0.1131], ["Ga", 0.1667, 0.8333, 0.1131], ["Ga", 0.0, 0.0, 0.1131], ["Ga", 0.1667, 0.3333, 0.1131], ["Ga", 0.3333, 0.6667, 0.1131], ["Ga", 0.3333, 0.1667, 0.1131], ["Ga", 0.5, 0.5, 0.1131], ["Ga", 0.6667, 0.8333, 0.1131], ["Ga", 0.5, 0.0, 0.1131], ["Ga", 0.6667, 0.3333, 0.1131], ["Ga", 0.8333, 0.6667, 0.1131], ["Ga", 0.8333, 0.1667, 0.1131], ["N", 0.1667, 0.6667, 0.1271], ["N", 0.3333, 1.0, 0.1271], ["N", 0.1667, 0.1667, 0.1271], ["N", 0.3333, 0.5, 0.1271], ["N", 0.5, 0.8333, 0.1271], ["N", 0.5, 0.3333, 0.1271], ["N", 0.6667, 0.6667, 0.1271], ["N", 0.8333, 1.0, 0.1271], ["N", 0.6667, 0.1667, 0.1271], ["N", 0.8333, 0.5, 0.1271], ["N", 0.0, 0.8333, 0.1271], ["N", 1.0, 0.3333, 0.1271], ["Ga", 0.1667, 0.6667, 0.1697], ["Ga", 0.3333, 1.0, 0.1697], ["Ga", 0.1667, 0.1667, 0.1697], ["Ga", 0.3333, 0.5, 0.1697], ["Ga", 0.5, 0.8333, 0.1697], ["Ga", 0.5, 0.3333, 0.1697], ["Ga", 0.6667, 0.6667, 0.1697], ["Ga", 0.8333, 1.0, 0.1697], ["Ga", 0.6667, 0.1667, 0.1697], ["Ga", 0.8333, 0.5, 0.1697], ["Ga", 0.0, 0.8333, 0.1697], ["Ga", 1.0, 0.3333, 0.1697], ["N", 0.0, 0.5, 0.1837], ["N", 0.1667, 0.8333, 0.1837], ["N", 0.0, 0.0, 0.1837], ["N", 0.1667, 0.3333, 0.1837], ["N", 0.3333, 0.6667, 0.1837], ["N", 0.3333, 0.1667, 0.1837], ["N", 0.5, 0.5, 0.1837], ["N", 0.6667, 0.8333, 0.1837], ["N", 0.5, 0.0, 0.1837], ["N", 0.6667, 0.3333, 0.1837], ["N", 0.8333, 0.6667, 0.1837], ["N", 0.8333, 0.1667, 0.1837], ["Ga", 0.0, 0.5, 0.2263], ["Ga", 0.1667, 0.8333, 0.2263], ["Ga", 0.0, 0.0, 0.2263], ["Ga", 0.1667, 0.3333, 0.2263], ["Ga", 0.3333, 0.6667, 0.2263], ["Ga", 0.3333, 0.1667, 0.2263], ["Ga", 0.5, 0.5, 0.2263], ["Ga", 0.6667, 0.8333, 0.2263], ["Ga", 0.5, 0.0, 0.2263], ["Ga", 0.6667, 0.3333, 0.2263], ["Ga", 0.8333, 0.6667, 0.2263], ["Ga", 0.8333, 0.1667, 0.2263], ["N", 0.1667, 0.6667, 0.2402], ["N", 0.3333, 1.0, 0.2402], ["N", 0.1667, 0.1667, 0.2402], ["N", 0.3333, 0.5, 0.2402], ["N", 0.5, 0.8333, 0.2402], ["N", 0.5, 0.3333, 0.2402], ["N", 0.6667, 0.6667, 0.2402], ["N", 0.8333, 1.0, 0.2402], ["N", 0.6667, 0.1667, 0.2402], ["N", 0.8333, 0.5, 0.2402], ["N", 0.0, 0.8333, 0.2402], ["N", 1.0, 0.3333, 0.2402], ["H", 0.3333, 1.0, 0.2625], ["H", 0.1667, 0.1667, 0.2625], ["H", 0.3333, 0.5, 0.2625], ["H", 0.5, 0.8333, 0.2625], ["H", 0.6667, 0.6667, 0.2625], ["H", 0.6667, 0.1667, 0.2625], ["H", 0.8333, 0.5, 0.2625], ["H", 0.0, 0.8333, 0.2625], ["H", 1.0, 0.3333, 0.2625], ["Ti", 0.6996, 0.3089, 0.8724], ["Ti", 0.2627, 0.1689, 0.7728], ["O", 0.6921, 0.8668, 0.9618], ["Ti", 0.8185, 0.9878, 0.6689], ["O", 0.3612, 0.3187, 0.6956], ["O", 0.1097, 0.3829, 0.8556], ["O", 0.3009, 0.9273, 0.7043], ["O", 0.22, 0.7708, 0.9115], ["O", 0.5983, 0.007, 0.8474], ["O", 0.6371, 0.2461, 0.7836], ["O", 0.9888, 0.7741, 0.6986], ["O", 0.0629, 0.7519, 0.7533], ["O", 0.8334, 0.0547, 0.7091], ["O", 0.3333, 0.6644, 0.654], ["O", 0.7575, 0.1231, 0.8041], ["O", 0.6449, 0.4891, 0.8029], ["Hf", 0.6854, 0.5097, 0.9346], ["O", 0.5912, 0.0393, 0.7388], ["O", 0.9339, 0.2277, 0.7558], ["O", 0.3303, 0.0775, 0.7483], ["Hf", 0.5289, 0.086, 0.8152], ["O", 0.3725, 0.646, 0.8884], ["O", 0.4035, 0.52, 0.7746], ["Ti", 0.8147, 0.8247, 0.9357], ["Ti", 0.0546, 0.7425, 0.927], ["O", 0.5568, 0.7769, 0.7516], ["O", 0.5479, 0.2209, 0.7018], ["O", 0.0748, 0.9549, 0.8571], ["O", 0.4972, 0.8401, 0.6958], ["O", 0.1173, 0.1483, 0.9032], ["Ti", 0.4752, 0.4715, 0.8089], ["O", 0.6341, 0.8125, 0.8598], ["Ti", 0.794, 0.7011, 0.717], ["O", 0.9816, 0.0186, 0.6521], ["O", 0.1355, 0.7105, 0.8523], ["Hf", 0.5232, 0.6733, 0.6785], ["O", 0.5027, 0.8905, 0.7965], ["O", 0.5103, 0.3654, 0.749], ["O", 0.0981, 0.0047, 0.7718], ["O", 0.2121, 0.2692, 0.749], ["O", 0.7164, 0.8068, 0.6986], ["Hf", 0.1581, 0.4837, 0.6793], ["O", 0.8871, 0.3957, 0.8568], ["O", 0.031, 0.4821, 0.9647], ["O", 0.5367, 0.0029, 0.9621], ["O", 0.7835, 0.5324, 0.6971], ["Ti", 0.9898, 0.0012, 0.885], ["O", 0.9873, 0.3452, 0.9114], ["Hf", 0.6756, 0.9067, 0.8182], ["O", 0.0767, 0.5668, 0.708], ["Ti", 0.8372, 0.2766, 0.7812], ["O", 0.9808, 0.8575, 0.9121], ["O", 0.6988, 0.682, 0.9145], ["O", 0.9111, 0.557, 0.9232], ["O", 0.1158, 0.7952, 0.9622], ["Ti", 0.411, 0.7007, 0.7846], ["O", 0.8725, 0.6612, 0.6471], ["O", 0.8246, 0.6896, 0.961], ["Ti", 0.9502, 0.2778, 0.8757], ["Ti", 0.671, 0.4222, 0.7684], ["Ti", 0.445, 0.6454, 0.8529], ["O", 0.8217, 0.1813, 0.9588], ["O", 0.462, 0.9777, 0.6494], ["Ti", 0.0064, 0.166, 0.7276], ["O", 0.3201, 0.9867, 0.8185], ["O", 0.337, 0.552, 0.7035], ["O", 0.6644, 0.83, 0.6486], ["O", 0.808, 0.9683, 0.9118], ["O", 0.0149, 0.5041, 0.6526], ["O", 0.7325, 0.176, 0.891], ["O", 0.0787, 0.3021, 0.7017], ["O", 0.5492, 0.9116, 0.9106], ["O", 0.0124, 0.7652, 0.8095], ["Ti", 0.2045, 0.2053, 0.6746], ["O", 0.5481, 0.6913, 0.8119], ["Ti", 0.4613, 0.0745, 0.7236], ["O", 0.156, 0.3021, 0.9608], ["O", 0.8026, 0.1207, 0.6509], ["Hf", 0.0912, 0.5275, 0.8349], ["Hf", 0.1254, 0.9248, 0.7275], ["O", 0.7271, 0.3707, 0.9594], ["Ti", 0.1477, 0.8639, 0.8355], ["O", 0.9124, 0.8733, 0.7367], ["Hf", 0.5794, 0.3968, 0.6822], ["Ti", 0.6312, 0.9074, 0.7251], ["Ti", 0.6784, 0.0103, 0.9437], ["Hf", 0.9134, 0.8087, 0.7794], ["O", 0.2882, 0.1498, 0.6498], ["O", 0.7672, 0.6295, 0.7549], ["O", 0.3513, 0.2794, 0.8033], ["Ti", 0.3677, 0.7491, 0.9197], ["O", 0.1797, 0.3418, 0.6512], ["O", 0.2469, 0.6429, 0.7656], ["O", 0.111, 0.0806, 0.7062], ["O", 0.3037, 0.6236, 0.8245], ["O", 0.9967, 0.446, 0.796], ["O", 0.9915, 0.0028, 0.9609], ["Hf", 0.0525, 0.5729, 0.7518], ["Ti", 0.6856, 0.9828, 0.8806], ["O", 0.647, 0.3902, 0.8983], ["O", 0.2928, 0.1446, 0.9595], ["Ti", 0.9539, 0.623, 0.675], ["O", 0.5755, 0.2373, 0.844], ["O", 0.4473, 0.4868, 0.8479], ["Ti", 0.1491, 0.1551, 0.9445], ["O", 0.5197, 0.5207, 0.6522], ["O", 0.355, 0.689, 0.9561], ["O", 0.8293, 0.8986, 0.7998], ["O", 0.84, 0.4282, 0.7548], ["O", 0.6483, 0.3503, 0.6486], ["Hf", 0.3909, 0.447, 0.7335], ["O", 0.5323, 0.4776, 0.9596], ["Ti", 0.3416, 0.8466, 0.6711], ["O", 0.8839, 0.0809, 0.8639], ["O", 0.5766, 0.563, 0.7088], ["O", 0.1732, 0.7949, 0.6529], ["Ti", 0.8982, 0.3875, 0.9409]]}, "definitions": "The barrier for holes is the channel's valence edge less the insulator's, and that for electrons is the insulator's conduction edge less the channel's. By our own rule, the glass's valence edge passes over one filled level for every 20 anions, which in oxides usually puts it 0.2 to 0.7 eV under the highest, and with nitrogen can put it further. Its conduction edge passes over up to as many empty levels that are spread over fewer than ten atoms.", "run_times": ["r²SCAN and HSE06 on the channel's crystal (4 atoms): 11 s on 16 vCPUs (Intel Xeon).", "melt, quench and vibrations of the glass with PET-MAD, 6 runs (102 atoms): 1,561 to 2,541 s each on 4 vCPUs (AMD EPYC).", "r²SCAN relaxation of the glass in the DFT code, 6 runs (102 atoms): 176 to 588 s each on 16 vCPUs (AMD EPYC).", "levels of the glass in the DFT code, once with HSE06 and twice with dielectric-dependent PBE0, 6 runs (102 atoms): 340 to 670 s each on 16 vCPUs (AMD EPYC).", "melt and quench of the insulator on the channel with PET-MAD, 10 runs (285 atoms): 932 to 2,369 s each on 16 vCPUs (AMD EPYC, Intel Xeon).", "r²SCAN relaxation of the stack in the DFT code, 10 runs (375 atoms): 422 to 1,216 s each on 16 vCPUs (AMD EPYC, Intel Xeon)."]}